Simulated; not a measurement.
{"formula": "Y2PdSb2", "space_group": "P6_3mc", "property": "band gap", "method": {"name": "HSE06, without phonons or spin–orbit coupling, but for the values that name the coupling", "program": "dft", "known_error": "In our tests HSE06 closed several narrow gaps, of up to 0.3 eV, and an optical one of 0.75 eV. A zero can also be false where the real crystal has a lower symmetry."}, "structure": {"cell": {"a": 4.513, "c": 14.301}, "sites": [["Y", "2b", "1/3", "2/3", 0], ["Y", "2b", "1/3", "2/3", 0.264], ["Pd", "2a", 0, 0, 0.0955], ["Sb", "2a", 0, 0, 0.3877], ["Sb", "2b", "1/3", "2/3", 0.6442]], "relaxed_in": "r²SCAN+rVV10", "starting_structure": "a calculated one, made by putting other elements into a structure from the Materials Project or the Crystallography Open Database and relaxing it with the learned potential PET-OMat"}, "values": {"band_gap_eV": 0.0, "band_gap_with_spin_orbit_eV": 0.0}, "ground_state": {"method": "r²SCAN+rVV10", "program": "dft", "energy_above_hull_meV_per_atom": 42, "band_gap_eV": 0.0, "band_gap_with_spin_orbit_eV": 0.0, "magnetic_order": "none"}, "notes_on_the_results": {"notes": ["The valence and conduction bands overlap, by at least 0.25 eV.", "When HSE06 is made self-consistent with spin–orbit coupling, any gap is still under 0.05 eV."]}, "run_times": {"this_property": ["HSE06 single point with band energies (10 atoms, 72 k-points, bands at 2 k-points): 39 s on 16 vCPUs (AMD EPYC).", "HSE06+SOC single point (10 atoms, 72 k-points): 3.8 min on 16 vCPUs (AMD EPYC).", "Together these used 72 vCPU-minutes."]}}